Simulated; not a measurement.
{"formula": "Sr4GeBr4", "space_group": "C2/m", "property": "orbital make-up of the electronic states", "method": {"name": "r²SCAN+rVV10, with Löwdin's projections of the states", "program": "our DFT code", "known_error": "In our tests on 61 crystals, our DFT code and VASP agreed within 0.05 eV on a centre and 1 point on a share nine times in ten, but another choice of orbitals often changes a share by 10 to 60% of itself, and typically moves a centre by 0.1 eV, or by 0.3 for an early metal's d and 0.7 for a metal's p."}, "notes": ["Our DFT code projects the states on free atoms' orbitals, made orthogonal by Löwdin's method, and our own script averages over energy, so counts and shares are approximate.", "A shell's centre is the mean energy of the middle 80% of its filled states, over all its element's atoms, and its marks are the means around their 10% and 90% points. Its count includes its share of the bonds, so a formally empty shell has one too.", "Energies are from the valence-band top, and states are counted down to −17 eV. A shell may have gaps between its marks, so its centre is a mean and needn't be a level. Weight in a distant band can pull a mark far out, and the centre too.", "The shares of the highest filled and the lowest empty state are means over any states that are degenerate with them. Those within 0.3 eV can differ, since a flatter band nearby can outweigh that state.", "The rest of the states lies in shells that aren't named, such as most elements' outer s, or in no orbital, as between the atoms. Most metals' empty p shells aren't projected on, so their neighbours' counts and shares take in part of that weight.", "The empty d shell of Sr is projected on for the shares, and not for the counts.", "The d shell of Sr is wide enough to take in part of the neighbours' states, so its weight in the filled states can be too high.", "These states are calculated without spin–orbit coupling, which would split Br 4p."], "caution": "The crystal's structure or ground state is in some doubt; see the notes after the results.", "values": {"filled_shells": {"Ge 4s": {"electrons_per_atom": 1.7, "centre_eV": -7.25, "lower_mark_eV": -7.4, "upper_mark_eV": -6.5}, "Ge 4p": {"electrons_per_atom": 4.6, "centre_eV": -0.88, "lower_mark_eV": -1.3, "upper_mark_eV": -0.4}, "Br 4p": {"electrons_per_atom": 5.7, "centre_eV": -5.44, "lower_mark_eV": -6.0, "upper_mark_eV": -4.9}}, "shares_within_0.3_eV_of_the_valence_band_top_percent": {"Ge 4p": 56, "Sr 4d": 40, "Br 4p": 1, "the rest": 3}, "shares_within_0.3_eV_of_the_conduction_band_bottom_percent": {"Sr 4d": 87, "Br 4p": 2, "Ge 4p": 1, "the rest": 9}, "shares_of_the_highest_filled_state_percent": {"Ge 4p": 58, "Sr 4d": 40, "Br 4p": 1, "the rest": 1}, "shares_of_the_lowest_empty_state_percent": {"Sr 4d": 91, "Br 4p": 1, "the rest": 7}}, "structure": {"cell": {"a": 15.005, "b": 4.543, "c": 10.69, "beta": 118.62}, "sites": [["Sr", "4i", 0.1876, 0, 0.2833], ["Sr", "4i", 0.4159, 0, 0.1043], ["Ge", "2a", 0, 0, 0], ["Br", "4i", 0.2012, 0, 0.8008], ["Br", "4i", 0.3835, 0, 0.5836]], "relaxed_in": "r²SCAN+rVV10", "starting_structure": "a calculated one from the Alexandria database"}, "ground_state": {"method": "r²SCAN+rVV10", "program": "our DFT code", "energy_above_hull_meV_per_atom": 6, "magnetic_order": "none"}, "notes_on_the_results": {"notes": ["The remaining notes are on the crystal's structure and ground state.", "At its size, the gap in r²SCAN+rVV10 is typically 20 to 40% too narrow, by our tests, and can be under half the real one."]}, "run_times": {"this_property": ["Our DFT code, r²SCAN+rVV10 single point with density of states, 2 runs (9 atoms, 7×7×7 k-mesh, 13×13×13 k-mesh for the density of states): 66 to 89 s each on 16 vCPUs (Intel Xeon).", "Of these, the runs added for the analysis of the shells (methods run: r²SCAN+rVV10) used 18 vCPU-minutes.", "Of these, the runs added for the analysis of the band edges (methods run: r²SCAN+rVV10) used 24 vCPU-minutes.", "A calculation may also rest on runs that weren't added for it."]}}